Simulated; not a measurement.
{"formula": "BiSnSbO6", "space_group": "P-31c", "property": "point defect", "of": {"defect": "interstitial H"}, "method": {"name": "r²SCAN supercell at one k-point, searched from several starting structures in PBEsol, corrected for its size, and set against HSE06's band edges", "program": "VASP 6.6.1, with our DFT code for the band edges and the permittivity, and pydefect 0.10.1 for the correction"}, "notes": ["Charges from +1 to −1 were calculated, in a supercell of 72 atoms whose images lie 9.9 Å apart. There, at one mean-value k-point, away from Γ, VASP relaxed ten defect structures with PBEsol, and then, with r²SCAN, the best at each charge that the defect held. A relaxation stops, often at its first step in the second functional, once it is predicted to gain under 4 meV more in the first or 8 meV in the second, and that gain is counted. One that runs out of steps may have up to 50 meV left. The size correction (after Kumagai and Oba) uses a static permittivity of 23 to 24 by axis.", "Only its likeliest places were calculated, so a lower one may have been missed. Only the nearest neighbours are listed, so longer bonds may be left out. In such a compound of Bi, HSE06's gap may be too wide as well as too narrow, and the levels' depths err with it. The edges' error also passes into the formation energies of charged states, and of those with a shallow or localised carrier.", "The remaining notes are on the crystal's structure and ground state.", "With spin–orbit coupling a gap in r²SCAN is usually too narrow, so it needn't be nearer the real one than the gap without."], "caution": "Some of these results are doubtful; see the notes after them.", "values": {"host_band_gap_eV": 3.44, "stable_charges": null, "transition_levels": [{"charges": "+1/0", "above_valence_band_eV": null, "below_conduction_band_eV": null}, {"charges": "0/-1", "above_valence_band_eV": null, "below_conduction_band_eV": null}], "formation_energy_with_fermi_level_at_valence_band_top_eV": {"+1": -1.48, "0": null, "-1": 4.55}, "formation_energy_with_fermi_level_in_mid_gap_eV": 0.24, "growth_for_these_energies": {"favours_the_defect": "most", "chemical_potentials_from_elements_at_0_K_eV": {"H": -0.71}, "in_equilibrium_with": ["H₂ gas at 1000 K and 1 bar"]}, "unpaired_electrons": {"+1": 0, "0": 1, "-1": 0}}, "structure": {"cell": {"a": 5.359, "c": 9.925}, "sites": [["Bi", "2b", 0, 0, 0], ["Sn", "2c", "1/3", "2/3", 0.25], ["Sb", "2d", "2/3", "1/3", 0.25], ["O", "12i", 0.0104, 0.3699, 0.6395]], "relaxed_in": "r²SCAN", "starting_structure": "a calculated one from the Alexandria database"}, "ground_state": {"method": "r²SCAN", "program": "our DFT code", "energy_above_hull_meV_per_atom": 29, "magnetic_order": "none"}, "notes_on_the_results": {"notes": ["Aligned by the mean electrostatic potential, HSE06's valence-band top lies 0.48 eV below r²SCAN's, and its conduction-band bottom 0.21 eV above r²SCAN's, whose gap is 2.75 eV with the supercell's settings. These values leave out spin–orbit coupling, which narrows the ground state's gap by 0.38 eV. Unless it is said below, a deep level stays put while those edges move, so its depth changes by that edge's shift.", "At a charge of +1, it has 1 O at 1.04 Å. At a charge of −1, it has 1 O at 1.01 Å, and one O atom has moved 0.7 Å towards it. At a charge of 0 the defect has the localised electron. 31% of its orbital is on one Sb, with 50% in all on five O nearby. The Sb's 6 bonds to O, of 1.97 to 2.12 Å, lengthen by between 0.03 and 0.30 Å.", "The following capture's numbers are only for information, and aren't settled, since the energy of one of its two charges isn't. At a charge of 0 the defect can capture a hole from the valence-band top, which frees 2.95 eV. The atoms then move, by 2.4 amu^½ Å in mass-weighted distance, and give 1.44 eV to phonons, so the emission peaks at 1.52 eV. Of that relaxation, 0.31 eV is the correction for the cell's size, mostly for the ions' polarisation beyond it. The motion and its forces are only those within the cell. By the forces that set off that motion, the phonons' mean energy is 62 meV, and so the Huang–Rhys factor is 23. That makes the band 0.70 eV wide at half its height in the cold, and 0.77 eV at 300 K. The two states' parabolas cross 0.40 eV up, which is the classical barrier to capture without light. Any error in HSE06's gap passes into these energies.", "In r²SCAN the lowest state at a charge of −1 came from the proton's own structure, and lies 1.02 eV below the best from the other starting structures. From +1 to that state the H stays bonded to O, and one Sb–O bond lengthens from 2.12 to 2.67 Å.", "At a charge of 0 the electron is loosely trapped. In our tests such ones came out up to 1.1 eV deeper than in HSE06, so that charge's energy and levels aren't settled. H is bonded at −1 as it is at +1, so it isn't a hydride there, and the two electrons are on the host.", "These numbers aren't settled, and are only for information. The charges that came out stable are +1, 0 and −1. With the Fermi level at the valence-band top, the formation energy came out at 1.47 eV at a charge of 0. A localised carrier's energy is from an orbital of the distorted cell without it, and moves with its band edge from r²SCAN to HSE06. Counted from the valence-band top, the runs put the level (+1/0) at 2.95 eV and the level (0/−1) at 3.08 eV.", "H₂ is taken as no richer than at 1000 K and 1 bar, and all else is at 0 K. Steam and hydrogen's other gaseous compounds are counted only as solids at 0 K, so in a crystal that hydrogen reduces easily the true formation energy is higher. With the Fermi level less than 1.48 eV above the valence-band top its energy is below zero, so it would form until it had pushed the Fermi level back.", "The remaining notes are on the crystal's structure and ground state.", "Without spin–orbit coupling, a wide gap in r²SCAN of an oxide of Bi is typically within about 10% of the measured edge of absorption."], "on_the_method": {"known_error": "This sort of defect wasn't checked systematically, but donors' levels deeper than 0.1 eV were 0.4 eV from measured ones on average, and anion vacancies' 0.6 eV; formation energies were 0.5 eV off for Schottky and Frenkel pairs, nearly all in halides, and a like calculation of neutral oxygen vacancies was 0.8 eV off."}}, "run_times": {"this_property": ["Our DFT code, r²SCAN single point (18 atoms, 48 k-points): 13 s on 4 vCPUs (AMD EPYC).", "Our DFT code, HSE06 single point (18 atoms, 48 k-points): 42 s on 16 vCPUs (AMD EPYC).", "Our DFT code, r²SCAN single point with band energies (18 atoms, 75 k-points, bands at 4 k-points): 10 s on 4 vCPUs (AMD EPYC).", "Our DFT code, r²SCAN DFPT Γ-point phonons, permittivity and Born charges with their ground state (18 atoms, 48 k-points, further k-points of its own for the field's response): 47 s on 16 vCPUs (AMD EPYC).", "pydefect, finite-size charge corrections, 15 runs: 2 to 3 s each on 4 vCPUs, summing to 35 s.", "Its runs, timed or not, include those on the perfect crystal, and any on an element, but not those behind its hull of competing phases."]}}